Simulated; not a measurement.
{"reaction": "[Au(C₃H₃O₄)(OH)(H₂O)₂]⁺ ⇌ [Au(C₃H₂O₄)(OH)(H₂O)] + H₂O + H⁺", "what": "Loss of a proton from Au(III) with 1 × malonate, at a net charge of +1", "ligand": {"name": "malonate", "as_a_neutral_molecule": "C₃H₄O₄", "SMILES_without_its_movable_protons,_and_with_its_donors_numbered": "[O-:1]C(=[O:2])CC([O-:3])=[O:4]"}, "about": "An equilibrium in water at 25 °C and infinite dilution, of the sort that decides what wet etches, cleans and polishes dissolve and keep in solution. A complex here has one central atom, and is given in its lowest form found, with whatever number of bound waters that has. Ions and ligands are crossed to fill series, so many of these species would really precipitate, polymerise or react further, or form too slowly to be seen, and none of that is considered.", "series": ["Loss of a proton from M(III) with 1 × malonate, at a net charge of +1", "Loss of a proton from Au(III) with 1 × L, at a net charge of +1", "Loss of a proton from Au(III) with n × malonate, at a net charge of +3 − 2n", "Loss of a proton from Au(III) with 1 × malonate, at a net charge of q"], "method": {"solvent": "There are two models of the water, both inside a continuum. The fuller one gives each solute 12 explicit outer waters, beyond any that are bound to its centre. The other has no outer waters. The continuum has no hydrogen bonds, and hydrates small or highly charged ions too weakly, so without outer waters a reaction that neutralises charge is often too favourable by many powers of ten.", "structures": "The learned potential OrbMol-v2, with a cheap continuum and corrections from DFT, searched the number of bound waters, the donors, the protons' places, the shape and the conformation. The lowest forms were then relaxed in B3LYP-D4 by PySCF, in C-PCM water with SMD's radii, with def2-SVP on H to F, def2-TZVP on heavier atoms (less the main groups' f functions), and diffuse functions on N, chalcogens and halogens. They were ranked by their free energy in ωB97M-V, the main method, less 8 kJ/mol for each bound water, which is our estimate of its gain from outer waters. The lowest was given outer waters, as were any close second and any likely form with one or two more bound waters, which may last only among outer ones. The lowest of those was then taken, by that method and the potential's vibrations, or by DFT's own where those were in doubt. It's used in every method. The model with no outer waters uses the form from which that cluster was begun, which needn't be its own lowest. Except under its clusters, a species is described below as it is with no outer waters.", "outer_waters": "The learned potential searched about 250 arrangements of the outer waters on that form, and B3LYP-D4 relaxed the whole of the likeliest cluster in which the solute keeps its protons and ligands. Its vibrations are from one-sided differences of DFT's forces, less the potential's estimate of their anharmonic error. A solute X has the chemical potential of X(H₂O)₁₂, less that of (H₂O)₁₂ at a twelfth of the liquid's concentration. One minimum so stands for the liquid's many arrangements. Bound waters may come off as it relaxes, which leaves more than 12 outer ones, and those further ones are subtracted at water's own chemical potential. The solute's conformation isn't searched again among the waters, so it may keep an inner hydrogen bond that they would really open. A free ligand, or an ion with only water's ligands, usually has the mean of two or three independent searches. Any CCSD(T) value with outer waters is ωB97M-V's, plus what CCSD(T) changes in the reaction without them, in which each proton is for this counted as H₃O⁺ less H₂O. There is none if a species has another form among the waters.", "free_energies": "All methods share the terms for nuclear motion: a rigid rotor with B3LYP-D4's unscaled harmonic vibrations, from differences of its forces, with Grimme's free-rotor entropy for modes under about 100 cm⁻¹. Small imaginary wavenumbers, which waters' nearly free turns often give, count as real. The terms include the spin's multiplicity and the symmetry number, which for a complex and its clusters is that of its donors on the nearest ideal polyhedron, halved if it's chiral and its ligand isn't. A linear complex has the whole molecule's, if that is larger. Other forms, conformers and orbital degeneracy aren't counted. Solutes are at 1 mol/L, and water is the pure liquid.", "energies": "Final energies are single points by PySCF, in the def2-TZVPD basis with density fitting, in SMD's continuum of water at 25 °C, with SMD18's radii for Br and I and at least 2 Å for each metal. Elements past Kr have def2's scalar-relativistic core potentials, and there is no other relativity, no spin–orbit coupling and no counterpoise correction. The second continuum is C-PCM, with 1.2 times the van der Waals radii (1.32 Å for H, and at least 2.4 Å for metals) and no surface tensions. The values in a vacuum are on the same structures. There most ions with two or more negative charges don't bind their last electrons, which only the basis holds in. CCSD(T) is a composite estimate of its basis limit in a vacuum, with ωB97M-V's solvation energy added: Hartree–Fock in quadruple zeta, MP2's correlation extrapolated from triple and quadruple zeta (both by PySCF), and Psi4's DLPNO-CCSD(T) less its local MP2 in triple zeta, with its normal cut-offs, but for a tight one on pairs and looser ones on triples. The bases are jun-cc-pV(n+d)Z for H, B to F and Al to Cl, cc-pwCVnZ for the d block, and aug-cc-pwCVnZ less its highest diffuse shell for the heavier p block, with core potentials from Cu on. The d block's outer cores and the heavier p block's d shells are correlated, and other cores are frozen. On 14 small reactions of ours, the local approximation was 0.014 eV (0.6% of their mean size) from canonical CCSD(T) on average, and at most 0.04 eV (3%), and bound every complex a little too weakly.", "water": "With outer waters, a water molecule's chemical potential is the step from (H₂O)₁₂ to (H₂O)₁₃, by the means of about 16 searches of each. Without them, it's that of one molecule in the continuum, at 55.34 mol/L.", "protons": "With outer waters, the proton's chemical potential is calculated, as the step from (H₂O)₁₂ to H⁺(H₂O)₁₂. Without them it isn't calculated: its hydration free energy is −1112.5 kJ/mol, which Tissandier and colleagues derived from measurements (as given by Kelly, Cramer and Truhlar, J. Phys. Chem. B 111, 408).", "properties": "Charges, spins and Wiberg's bond orders are of ωB97M-V's orbitals in SMD, in intrinsic atomic orbitals that are built on the free atoms' Hartree–Fock orbitals. The frontier levels are that calculation's too, where the lowest empty one is often a diffuse state, and the dipole is about the centre of mass.", "tests": "Of 464 species that were searched again with twice the starts, 13 came out over 14 kJ/mol lower with outer waters, which is 2.5 powers of ten in a constant, and 13 as much higher. The largest fall was 25 kJ/mol. Of 925 searches of outer waters on ions that had several, 1 ended over 25 kJ/mol above their middle one, or the lower of two. Such a stray is left out, but wouldn't be noticed in a complex with a ligand, which nearly always has only one. In 189 reactions with no outer waters, ωB97M-V/def2-QZVPPD was 2.9 kJ/mol from the main method on average (4.2% of their free energies' mean size). In 189 reactions with no outer waters, ωB97M-V by Psi4 was 0.9 kJ/mol from the main method on average (1.3% of their free energies' mean size).", "runs": "The runs below include those on rival forms, whose warnings needn't apply to the forms that are used."}, "results": [{"model": "with 12 outer waters", "equation": "[Au(C₃H₃O₄)(OH)(H₂O)₂]⁺ ⇌ [Au(C₃H₂O₄)(OH)(H₂O)] + H₂O + H⁺", "known_error": "Against 183 pKa values of complexes and oxoacids that were measured, or follow from measured constants, ωB97M-V's values with 12 outer waters were 1.6 powers of ten off on average (26% of their mean size), with a mean error of −0.3. The other methods' average misses were: PBE0-D3(BJ) 2.2, r²SCAN-D4 2.6, CCSD(T) 2.1 (on 81). Between like-charged cases that differ only in the ion or the ligand, the 1548 changes were off by 55% of their measured mean size, and 90% of the 1221 of a power of ten or more had the right sign. Within one oxidation state, the 563 changes were off by 80% of their measured mean size, and 85% of the 362 of a power of ten or more had the right sign. The check of ωB97M-V, whose marks were 2 powers of ten, 50% and 85%, was missed. For the 50 with this case's charges, the mean error was −0.1, with a standard deviation of 2.5. Too few have this ion or this ligand to give an error for those.", "scatter": "Independent searches of one solute's outer waters scatter by about 6 kJ/mol, which here is a standard deviation of about 1.4 in the value.", "pKa": {"ωB97M-V": 1.2, "PBE0-D3(BJ)": -0.3, "r²SCAN-D4": -0.4, "CCSD(T)": 0.2}, "agreement": "The 4 methods differ in sign, and span 1.6, or 133% of ωB97M-V's value. They share the structures and the model of the water, whose errors aren't in that spread."}, {"model": "with no outer waters", "equation": "[Au(C₃H₃O₄)(OH)(H₂O)₂]⁺ ⇌ [Au(C₃H₂O₄)(OH)(H₂O)] + H₂O + H⁺", "known_error": "Against 184 pKa values of complexes and oxoacids that were measured, or follow from measured constants, ωB97M-V's values with no outer waters were 3.7 powers of ten off on average (61% of their mean size), with a mean error of −1.6. The other methods' average misses were: PBE0-D3(BJ) 3.7, r²SCAN-D4 3.6, LC-ωPBE-D3(BJ) 3.8, CCSD(T) 4.3 (on 98). Between like-charged cases that differ only in the ion or the ligand, the 1583 changes were off by 91% of their measured mean size, and 87% of the 1256 of a power of ten or more had the right sign. Within one oxidation state, the 564 changes were off by 118% of their measured mean size, and 85% of the 363 of a power of ten or more had the right sign. The check of ωB97M-V, whose marks were 2 powers of ten, 50% and 85%, was missed. For the 50 with this case's charges, the mean error was −2.6, with a standard deviation of 3.1. Too few have this ion or this ligand to give an error for those.", "pKa": {"ωB97M-V": -8.1, "PBE0-D3(BJ)": -6.6, "r²SCAN-D4": -7.9, "LC-ωPBE-D3(BJ)": -6.5, "CCSD(T)": -7.4}, "agreement": "The 5 methods agree in sign, and span 1.6, or 20% of ωB97M-V's value. They share the structures and the model of the water, whose errors aren't in that spread.", "in_another_continuum": {"ωB97M-V in C-PCM": -10.6}}], "free_energy's_parts_kJ_per_mol": {"ωB97M-V energy in a vacuum": 975.4, "ωB97M-V SMD solvation": 172.5, "the protons' cited hydration": -1112.5, "B3LYP-D4 nuclear motion, with spin and symmetry": -81.5, "total with no outer waters": -46.1, "ωB97M-V change to the model with outer waters": 52.7, "total with 12 outer waters": 6.6}, "species": [{"species": "[Au(C₃H₃O₄)(OH)(H₂O)₂]⁺", "spin": "singlet", "spins_tried": ["singlet"], "coordination_number": 4, "shape": "square planar", "opposite_each_other": ["H₂O and OH", "H₂O and carboxyl O of C₃H₃O₄"], "bonds_to_the_centre": [{"donor": "carboxyl O of C₃H₃O₄", "B3LYP-D4_lengths_Å": [1.974], "ωB97M-V_bond_orders": [0.48]}, {"donor": "OH", "B3LYP-D4_lengths_Å": [1.947], "ωB97M-V_bond_orders": [0.6]}, {"donor": "H₂O", "B3LYP-D4_lengths_Å": [2.062, 2.077], "ωB97M-V_bond_orders": [0.3, 0.28]}], "ωB97M-V_charges_e": {"Au": 1.5, "C₃H₃O₄": -0.46, "H₂O, on average": 0.2, "OH": -0.45}, "the_ligands'_movable_protons_are_on": {"carboxyl O": 1}, "most_positive_proton": {"on": "O", "ωB97M-V_charge_e": 0.466, "B3LYP-D4_bond_length_Å": 0.978}, "ωB97M-V_levels_eV": {"highest filled": -10.984, "lowest empty": -1.632}, "ωB97M-V_dipole_D": 7.36, "ωB97M-V_SMD_solvation_energy_kJ_per_mol": -349.7, "CCSD_T1_diagnostic": 0.0175, "B3LYP-D4_zero_point_energy_kJ_per_mol": 346.0, "symmetry_number": 1, "searched": {"relaxations by the learned potential": 220, "constitutions ranked by DFT": 15, "forms that DFT began to relax": 9}, "other_forms": [{"form": "[Au(C₃H₂O₄)(H₂O)₂]⁺", "spin": "singlet", "shape": "square planar", "donors": {"carboxyl O of C₃H₂O₄": 2, "H₂O": 2}, "free_energy_above_it_with_no_outer_waters_kJ_per_mol": {"ωB97M-V": 1.7, "PBE0-D3(BJ)": -3.8, "r²SCAN-D4": -7.8, "LC-ωPBE-D3(BJ)": -3.1}}, {"form": "[Au(C₃H₃O₄)(OH)(H₂O)]⁺", "spin": "singlet", "shape": "square planar", "donors": {"carboxyl O of C₃H₃O₄": 2, "H₂O": 1, "OH": 1}, "the_ligands'_movable_protons_are_on": {"carboxyl O": 1}, "free_energy_above_it_with_no_outer_waters_kJ_per_mol": {"ωB97M-V": 7.6, "PBE0-D3(BJ)": 4.3, "r²SCAN-D4": 3.9, "LC-ωPBE-D3(BJ)": 3.5}}], "B3LYP-D4_harmonic_wavenumbers_cm⁻¹": "32 59 71 91 110 120 152 164 190 197 209 246 256 302 372 408 458 465 502 556 597 611 630 677 719 783 790 869 908 958 974 1022 1084 1160 1184 1263 1303 1381 1405 1589 1616 1710 1732 3079 3149 3160 3663 3679 3721 3734 3737", "B3LYP-D4_atoms_Å": "Au 0.000 0.000 0.000; O -2.735 -3.494 3.665; C -2.198 -2.563 2.894; O -2.680 -2.243 1.817; C -0.947 -1.967 3.509; C -0.475 -0.790 2.681; O 0.099 -1.203 1.561; O -0.674 0.373 2.976; H -1.166 -1.652 4.538; H -0.182 -2.759 3.542; O -0.083 1.098 -1.743; O -1.958 -0.647 -0.248; O 1.846 0.590 0.182; H -3.535 -3.863 3.241; H 0.493 1.887 -1.711; H -0.982 1.418 -1.953; H -2.241 -1.230 0.517; H -2.591 0.095 -0.282; H 2.183 0.217 1.016", "its_clusters_with_outer_waters": [{"hydrogen_bonds_given_to_the_outer_waters": 5, "hydrogen_bonds_taken_from_them": 3, "ωB97M-V_charge_on_them_e": 0.47, "B3LYP-D4_bonds_to_the_centre_Å": {"carboxyl O of C₃H₃O₄": [1.992], "OH": [1.96], "H₂O": [2.019, 2.059]}, "ωB97M-V_chemical_potential_less_that_with_no_outer_waters_kJ_per_mol": -54.2}], "the_first_cluster's_B3LYP-D4_atoms_Å": "Au 0.000 0.000 0.000; O -3.715 -3.449 2.779; C -3.004 -2.516 2.195; O -3.139 -2.208 1.013; C -2.007 -1.860 3.135; C -1.318 -0.719 2.421; O -0.412 -1.148 1.575; O -1.647 0.452 2.568; H -2.539 -1.497 4.025; H -1.283 -2.627 3.449; O 0.462 1.095 -1.632; O -1.822 -0.581 -0.763; O 1.737 0.548 0.724; H -4.374 -3.884 2.136; H 0.224 2.063 -1.396; H -0.065 0.852 -2.499; H -2.286 -1.170 -0.107; H -2.439 0.265 -0.906; H 1.679 0.463 1.712; O -2.684 2.542 -3.481; H -2.193 3.399 -3.365; H -3.401 2.720 -4.108; O -1.738 -1.873 -3.275; H -1.837 -1.570 -2.348; H -2.640 -2.066 -3.573; O -0.132 3.463 -0.817; H 0.691 3.607 -0.292; H -0.826 3.229 -0.144; O 1.085 3.414 3.299; H 1.667 3.918 3.890; H 1.512 3.461 2.406; O -1.401 4.592 2.982; H -1.273 5.506 2.687; H -0.490 4.240 3.134; O -1.232 4.762 -2.953; H -0.748 4.389 -2.175; H -0.548 4.933 -3.619; O 1.602 0.662 3.471; H 1.418 1.629 3.525; H 2.470 0.551 3.887; O -0.748 0.628 -3.806; H -1.500 1.269 -3.793; H -1.156 -0.270 -3.750; O -1.999 2.785 1.026; H -1.781 1.964 1.515; H -1.899 3.506 1.697; O -3.264 1.448 -1.051; H -3.088 1.881 -1.925; H -2.939 2.073 -0.365; O 2.069 3.239 0.762; H 2.023 2.248 0.674; H 2.975 3.492 0.531; O -5.464 -4.612 1.236; H -5.288 -5.564 1.149; H -5.438 -4.272 0.326"}, {"species": "[Au(C₃H₂O₄)(OH)(H₂O)]", "spin": "singlet", "spins_tried": ["singlet"], "coordination_number": 4, "shape": "square planar", "opposite_each_other": ["H₂O and carboxyl O of C₃H₂O₄", "OH and carboxyl O of C₃H₂O₄"], "bonds_to_the_centre": [{"donor": "carboxyl O of C₃H₂O₄", "B3LYP-D4_lengths_Å": [1.974, 2.017], "ωB97M-V_bond_orders": [0.48, 0.36]}, {"donor": "OH", "B3LYP-D4_lengths_Å": [1.967], "ωB97M-V_bond_orders": [0.53]}, {"donor": "H₂O", "B3LYP-D4_lengths_Å": [2.062], "ωB97M-V_bond_orders": [0.3]}], "ωB97M-V_charges_e": {"Au": 1.5, "C₃H₂O₄": -1.23, "H₂O": 0.24, "OH": -0.51}, "most_positive_proton": {"on": "O", "ωB97M-V_charge_e": 0.465, "B3LYP-D4_bond_length_Å": 0.978}, "ωB97M-V_levels_eV": {"highest filled": -10.512, "lowest empty": -1.286}, "ωB97M-V_dipole_D": 11.99, "ωB97M-V_SMD_solvation_energy_kJ_per_mol": -146.3, "CCSD_T1_diagnostic": 0.0193, "B3LYP-D4_zero_point_energy_kJ_per_mol": 248.0, "symmetry_number": 1, "searched": {"relaxations by the learned potential": 220, "constitutions ranked by DFT": 14, "forms that DFT began to relax": 9}, "other_forms": [{"form": "[Au(C₃H₃O₄)(OH)₂(H₂O)]", "spin": "singlet", "shape": "square planar", "donors": {"carboxyl O of C₃H₃O₄": 1, "H₂O": 1, "OH": 2}, "the_ligands'_movable_protons_are_on": {"carboxyl O": 1}, "free_energy_above_it_with_no_outer_waters_kJ_per_mol": {"ωB97M-V": 5.3, "PBE0-D3(BJ)": 2.5, "r²SCAN-D4": 4.4, "LC-ωPBE-D3(BJ)": 8.4}}, {"form": "[Au(C₃H₃O₄)(OH)₂]", "spin": "singlet", "shape": "square planar", "donors": {"carboxyl O of C₃H₃O₄": 2, "OH": 2}, "the_ligands'_movable_protons_are_on": {"carboxyl O": 1}, "free_energy_above_it_with_no_outer_waters_kJ_per_mol": {"ωB97M-V": 13.8, "PBE0-D3(BJ)": 14.9, "r²SCAN-D4": 16.3, "LC-ωPBE-D3(BJ)": 15.5}}], "B3LYP-D4_harmonic_wavenumbers_cm⁻¹": "76 79 104 143 160 185 193 212 221 250 334 372 454 465 478 583 591 632 683 754 834 885 939 970 974 1034 1154 1272 1309 1340 1402 1600 1684 1719 3045 3176 3665 3736 3751", "B3LYP-D4_atoms_Å": "Au 0.000 0.000 0.000; O -1.080 -1.550 -0.705; C -2.387 -1.496 -0.807; O -3.012 -2.444 -1.266; C -3.098 -0.248 -0.301; C -2.567 1.076 -0.814; O -1.271 1.334 -0.710; O -3.296 1.930 -1.293; H -4.164 -0.318 -0.538; H -2.988 -0.238 0.799; O 1.374 -1.340 0.753; O 1.162 1.434 0.681; H 1.451 -2.143 0.199; H 0.729 2.278 0.468; H 2.270 -0.953 0.809", "forms_compared_with_outer_waters": {"about": "Each is from its own search, and as DFT left it. Their free energies are by ωB97M-V and the learned potential's vibrations, and are unsure by about 10 kJ/mol. ", "forms": [{"form": "[Au(C₃H₂O₄)(OH)(H₂O)]", "spin": "singlet", "shape": "square planar", "donors": {"carboxyl O of C₃H₂O₄": 2, "H₂O": 1, "OH": 1}, "free_energy_kJ_per_mol": 0}, {"form": "[Au(C₃H₃O₄)(OH)₂(H₂O)]", "spin": "singlet", "shape": "square planar", "donors": {"carboxyl O of C₃H₃O₄": 1, "H₂O": 1, "OH": 2}, "the_ligands'_movable_protons_are_on": {"carboxyl O": 1}, "free_energy_kJ_per_mol": 4}]}, "its_clusters_with_outer_waters": [{"hydrogen_bonds_given_to_the_outer_waters": 3, "hydrogen_bonds_taken_from_them": 4, "ωB97M-V_charge_on_them_e": 0.1, "B3LYP-D4_bonds_to_the_centre_Å": {"carboxyl O of C₃H₂O₄": [1.988, 2.02], "OH": [1.973], "H₂O": [2.019]}, "ωB97M-V_chemical_potential_less_that_with_no_outer_waters_kJ_per_mol": -17.6}], "the_first_cluster's_B3LYP-D4_atoms_Å": "Au 0.000 0.000 0.000; O -0.718 -1.452 -1.208; C -1.980 -1.477 -1.562; O -2.408 -2.386 -2.268; C -2.897 -0.377 -1.057; C -2.392 1.040 -1.274; O -1.177 1.347 -0.868; O -3.089 1.900 -1.794; H -3.882 -0.484 -1.522; H -3.011 -0.521 0.033; O 1.241 -1.308 0.908; O 0.735 1.373 1.212; H 1.262 -2.227 0.463; H 0.314 2.246 1.001; H 2.223 -0.992 0.817; O -1.125 -4.858 -2.644; H -1.532 -3.974 -2.513; H -0.394 -4.705 -3.286; O 3.359 1.769 1.747; H 2.388 1.648 1.583; H 3.455 1.776 2.711; O -0.534 3.795 0.921; H -0.178 4.436 1.555; H -1.361 3.451 1.340; O 1.733 -3.570 -0.200; H 2.608 -3.739 0.224; H 1.170 -4.387 -0.155; O -0.832 0.914 3.431; H -0.462 1.337 4.220; H -0.160 1.056 2.720; O -0.018 -5.608 -0.285; H -0.437 -5.379 -1.159; H 0.345 -6.498 -0.401; O 3.476 -0.274 -2.077; H 4.266 -0.449 -2.610; H 2.832 -0.985 -2.324; O -2.660 2.479 2.063; H -2.100 1.913 2.649; H -3.254 2.956 2.662; O 3.687 -0.657 0.591; H 3.755 0.225 1.039; H 3.706 -0.477 -0.386; O 1.647 -2.266 -2.578; H 0.770 -1.872 -2.406; H 1.783 -2.814 -1.765; O 4.181 -3.382 1.027; H 4.158 -2.404 0.928; H 4.967 -3.667 0.538; O 0.975 -4.242 -4.377; H 1.305 -3.519 -3.790; H 1.686 -4.900 -4.392"}], "run_times": ["a search by a learned potential (OrbMol-v2, with a cheap continuum), with single points and forces by B3LYP-D4 in C-PCM water in PySCF, 2 runs (18 to 22 atoms): 306 to 388 s each on 16 vCPUs (AMD EPYC).", "relaxation of the likeliest forms by B3LYP-D4 in C-PCM water, in PySCF, 4 runs (16 to 19 atoms): 182 to 766 s each on 8 vCPUs (AMD EPYC, Intel Xeon).", "a search by a learned potential (OrbMol-v2, with a cheap continuum), with single points by B3LYP-D4 in C-PCM water in PySCF (3 atoms): 18 s on 8 vCPUs (AMD EPYC).", "relaxation of the likeliest forms by B3LYP-D4 in C-PCM water, in PySCF (3 atoms): 17 s on 4 vCPUs (AMD EPYC).", "vibrations by B3LYP-D4 in C-PCM water, in PySCF (3 atoms): 5 s on 4 vCPUs (AMD EPYC).", "def2-TZVPD single points in PySCF, in four functionals in SMD water, and in ωB97M-V also in C-PCM and a vacuum, 10 runs (3 to 19 atoms): 11 to 827 s each on 4 vCPUs (AMD EPYC, Intel Xeon).", "vibrations by B3LYP-D4 in C-PCM water, in PySCF, 7 runs (15 to 19 atoms): 166 to 352 s each on 16 vCPUs (AMD EPYC, Intel Xeon).", "a search of outer waters by a learned potential (OrbMol-v2, with a cheap continuum), 3 runs (51 to 55 atoms): 540 to 1,084 s each on 32 vCPUs (AMD EPYC, Intel Xeon).", "relaxation with outer waters by B3LYP-D4 in C-PCM water, in PySCF, 3 runs (51 to 55 atoms): 677 to 993 s each on 16 vCPUs (AMD EPYC, Intel Xeon).", "vibrations with outer waters by B3LYP-D4 in C-PCM water, in PySCF, 4 runs (51 to 55 atoms): 2,012 to 3,061 s each on 32 vCPUs (AMD EPYC, Intel Xeon).", "def2-TZVPD single points in PySCF, in three functionals in SMD water, 2 runs (54 to 55 atoms): 1,109 to 2,350 s each on 32 vCPUs (AMD EPYC, Intel Xeon).", "def2-TZVPD single points in PySCF, in three functionals in SMD water (51 atoms): 1,773 s on 16 vCPUs (Intel Xeon)."]}